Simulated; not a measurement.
{"formula": "La3Ni3Ga", "space_group": "Cmcm", "property": "electric field gradients and quadrupole couplings", "method": {"name": "r²SCAN", "program": "our DFT code", "known_error": "In our tests on 74 crystals, 83 quadrupole couplings of various elements lay typically 10% from the measured ones, and within 25% four times in five, though small ones can be far off."}, "notes": ["The gradients are for atoms at rest. Vzz is the tensor's principal value of largest size. A coupling is the size of eQVzz/h, for the isotope's tabulated quadrupole moment Q (Stone, IAEA, INDC(NDS)-0833, 2021). A site's number counts its element's sites in the structure's order."], "caution": "Some of these results are doubtful; see the notes after them.", "structure": {"cell": {"a": 4.172, "b": 10.425, "c": 13.641}, "sites": [["La", "4c", 0, -0.0003, 0.25], ["La", "8f", 0, 0.2795, 0.104], ["Ni", "4c", 0, 0.6906, 0.25], ["Ni", "8f", 0, 0.4325, 0.5841], ["Ga", "4a", 0, 0, 0]], "relaxed_in": "r²SCAN", "starting_structure": "a calculated one from the Alexandria database"}, "values": {"sites": {"La1": {"Vzz_1e21_V_per_m2": 9.47, "asymmetry": 0.51, "isotope": "139La", "quadrupole_coupling_size_MHz": 47.2, "highest_NQR_line_MHz": 9.84}, "La2": {"Vzz_1e21_V_per_m2": 12.5, "asymmetry": 0.29, "isotope": "139La", "quadrupole_coupling_size_MHz": 62.3, "highest_NQR_line_MHz": 13.2}, "Ni1": {"Vzz_1e21_V_per_m2": 4.8, "asymmetry": 0.83, "isotope": "61Ni", "quadrupole_coupling_size_MHz": 18.8, "highest_NQR_line_MHz": 10.4}, "Ni2": {"Vzz_1e21_V_per_m2": 4.78, "asymmetry": 0.5, "isotope": "61Ni", "quadrupole_coupling_size_MHz": 18.7, "highest_NQR_line_MHz": 9.73}, "Ga": {"Vzz_1e21_V_per_m2": 4.87, "asymmetry": 0.7, "Vzz_axis": "at 85° to its shortest bond (to Ni)", "isotope": "69Ga", "quadrupole_coupling_size_MHz": 20.1, "highest_NQR_line_MHz": 10.9}}}, "ground_state": {"method": "r²SCAN", "program": "our DFT code", "energy_above_hull_meV_per_atom": 18, "magnetic_order": "none"}, "notes_on_the_results": {"notes": ["By Löwdin's projections, Ga's p orbital along the axis of Vzz holds 0.80 electrons, and the two across it 0.87 each on average. These counts move charge from anions to cations, so they compare only between sites with like neighbours, and to about 0.03 electron. In our tests an imbalance of under 0.2 electron followed the gradient poorly.", "The gradient at Ni1 and Ni2 is less sure than the known error says. In our repeats of gradients over 0.3 × 10²¹ V/m² that passed our other checks, our DFT code's and VASP's sizes differed by over a quarter at 17 of 48 sites of Ni and 12 of 44 of Ir, against 4% of all others.", "At La1, La2, Ni1 and Ni2, a coarser mesh of k-points may change the gradient by up to a quarter, or by 0.04 × 10²¹ V/m² where it is small.", "Where the asymmetry is near 1, Vzz's sign and axis say little."]}, "run_times": {"this_property": ["Our DFT code, r²SCAN single point with electric field gradients, 2 runs (14 atoms): 22 s (324 k-points) and 39 s (648 k-points) on 16 vCPUs (AMD EPYC).", "Our DFT code, r²SCAN single point (14 atoms, 324 k-points): 30 s on 16 vCPUs (AMD EPYC).", "Together these used 24 vCPU-minutes."]}}